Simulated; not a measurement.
{"formula": "TiV2W", "space_group": "F-43m", "property": "plasma frequency and Fermi velocity", "method": {"name": "r²SCAN", "program": "The DFT code and BoltzTraP2 26.3.1", "known_error": "In our tests on 28 metals, its plasma frequencies missed the measured ones by 13% in the median and were mostly too high, most of all in the magnets Fe and FeSn, at 1.7 and 2.6 times the measured."}, "notes": ["BoltzTraP2 interpolated the bands from 1248 irreducible k-points. The sums over the Fermi surface are at 300 K, without spin–orbit coupling, averaged over magnetic domains. The plasma frequency is Drude's, unscreened. All electrons are taken to have one mean free path λ, which isn't calculated. Correlations that make electrons heavier are left out.", "These are the figures of the magnetic order that is given, and can change much with that order.", "The remaining notes are on the crystal's structure and ground state.", "r²SCAN can give a metal moments that are too large, or that the real one lacks, and can choose the wrong order.", "r²SCAN's large moments on V made several metals' volumes over 5% too large in our tests."], "caution": "The crystal's structure or ground state is in some doubt; see the notes after the results.", "values": {"plasma_frequency_eV": 4.48, "rms_fermi_velocity_1e5_m_per_s": 3.59, "resistivity_times_mean_free_path_1e-16_ohm_m2": 9.68}, "structure": {"cell": {"a": 6.21}, "sites": [["Ti", "4a", 0, 0, 0], ["V", "4b", 0.5, 0.5, 0.5], ["V", "4c", 0.25, 0.25, 0.25], ["W", "4d", 0.75, 0.75, 0.75]], "relaxed_in": "r²SCAN", "starting_structure": "a calculated one from the Open Quantum Materials Database"}, "ground_state": {"method": "r²SCAN", "program": "dft", "energy_above_hull_meV_per_atom": 56, "magnetic_order": "antiferromagnetic"}, "notes_on_the_results": {"notes": ["On their own k-mesh, these sums have 0.89 states per eV and atom at the Fermi level.", "The remaining notes are on the crystal's structure and ground state.", "Another structure of this formula, one built by analogy with a form of TiWMn₂, in space group Fm-3m, lies 32 meV per atom below the crystal.", "In its magnetic order, a distortion strains the crystal by up to 1.0% and shifts atoms by up to 0.01 Å, which is averaged out in the structure that is given."]}, "run_times": {"this_property": ["r²SCAN single point with band energies, 8 runs (8 atoms, 864 k-points, spin-polarised): from 12 s (bands at 169 k-points) to 58 s (bands at 624 k-points) on 16 vCPUs, summing to 5.2 min.", "BoltzTraP2, band interpolation and Boltzmann transport, 4 runs (8 atoms, 16 bands): from 7 s (169 irreducible k-points) to 15 s (1,248 irreducible k-points) on 4 vCPUs (Intel Xeon), summing to 38 s.", "Together these used 85 vCPU-minutes."]}}